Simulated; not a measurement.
{"formula": "Zr2Co3Ru", "space_group": "P6_3/mmc", "property": "altermagnetism and spin splitting", "method": {"name": "r²SCAN", "program": "dft", "known_error": "Its classing of a given order agreed with a second analysis for all 137 antiferromagnets in our tests, so it is as sure as the calculated order and structure."}, "notes": ["The remaining notes are on the crystal's structure and ground state.", "r²SCAN puts the magnetic metals Cr, Fe and Co too low in energy beside many of their compounds, so one that has been made can seem unstable, most of all where that element is among its competing phases.", "r²SCAN can give a metal moments that are too large, or that the real one lacks, and can choose the wrong order."], "caution": "The crystal's structure or ground state is in some doubt; see the notes after the results.", "structure": {"cell": {"a": 4.847, "c": 8.613}, "sites": [["Zr", "4f", "1/3", "2/3", 0.0718], ["Co", "6h", 0.8297, 0.6594, 0.25], ["Ru", "2a", 0, 0, 0]], "relaxed_in": "r²SCAN", "starting_structure": "a calculated one from the Alexandria database"}, "values": {"is_altermagnet": false, "largest_spin_moment_within_a_sphere_μB": 1.54}, "ground_state": {"method": "r²SCAN", "program": "dft", "energy_above_hull_meV_per_atom": 112, "magnetic_order": "antiferromagnetic", "kind_of_order_is_decided_in_this_method": false}, "notes_on_the_results": {"notes": ["In the calculated order, spins are parallel out to 4.20 Å, and opposed in half of the Co–Co pairs at 4.54 Å and in none at 4.85 Å. The real crystal's pattern can be another.", "It isn't an altermagnet, since a translation takes one spin's atoms to the other's, which makes the two spins' bands the same at every k-point. None of the orders that were searched is one.", "The remaining notes are on the crystal's structure and ground state.", "Another structure of this formula, one built by analogy with a form of Zr₂FeCo₃, in space group R-3m, lies 13 meV per atom below the crystal.", "The magnetic order is undecided, since the lowest states are too close to rank with confidence.", "In its magnetic order, a distortion shifts atoms by up to 0.02 Å, which is averaged out in the structure that is given."]}}